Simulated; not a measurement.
{"formula": "Ba2LuBiO6", "space_group": "R-3", "property": "lattice thermal conductivity", "of": {"temperature_K": 300}, "method": {"name": "the phonons' Boltzmann equation by relaxation times, with three-phonon and isotope scattering, and wave-like tunnelling between branches, on forces from r²SCAN", "program": "The DFT code and phono3py 4.13, with our own scripts for the force constants", "known_error": "In our tests near 300 K, some in PBEsol, crystals that were too anharmonic for this method or had imaginary modes came out at 0.3 to 4 times the measured value."}, "notes": ["The crystal is taken as perfectly ordered, and any mixing of its elements on one kind of site, as in a solid solution, would usually lower the conductivity, and greatly if their masses differ widely.", "The vibrations are calculated without spin–orbit coupling, which can shift them with such heavy atoms.", "The remaining notes are on the crystal's structure and ground state.", "The gap in r²SCAN is typically 20 to 30% too narrow, by our tests."], "caution": "Some of these results are doubtful; see the notes after them.", "structure": {"cell": {"a": 6.038, "c": 14.723}, "sites": [["Ba", "6c", 0, 0, 0.2502], ["Lu", "3a", 0, 0, 0], ["Bi", "3b", 0, 0, 0.5], ["O", "18f", 0.007, 0.4683, 0.2486]], "relaxed_in": "r²SCAN", "starting_structure": "a calculated one from the Materials Project"}, "values": {"conductivity_W_per_m_K": null}, "ground_state": {"method": "r²SCAN", "program": "dft", "energy_above_hull_meV_per_atom": 0, "magnetic_order": "none"}, "notes_on_the_results": {"notes": ["The conductivity isn't settled, since the fitted force constants give imaginary phonons, among them one of 14i cm⁻¹ at Γ, with 96% of its kinetic energy on O, so the crystal may be unstable at 0 K in this method, though the error from the fit or the k-points can be as large in a soft mode.", "With the imaginary modes simply left out, phono3py gives 1.6 W/(m K) at 300 K, as a mean over directions. That is by relaxation times and tunnelling, and without four-phonon scattering. It may be far off, and counts as no value. In our test in DFT, five real crystals with modes of up to 110i cm⁻¹ came out at 0.3 to 1.9 times their measured conductivities.", "A separate calculation of its harmonic spectrum, by frozen waves, found no imaginary mode at its own wavevectors."]}, "run_times": {"this_property": ["Drawing of randomly displaced supercells: 2 s on 4 vCPUs (AMD EPYC).", "r²SCAN single point, 124 runs: from 10 s (40 atoms, 4 k-points) to 31 s (40 atoms, 2×2×2 k-mesh) on 4 vCPUs (AMD EPYC), summing to 37 min.", "r²SCAN single point, 22 runs (50 atoms): from 10 s to 15 s (both of those: 2×2×2 k-mesh) on 16 vCPUs (AMD EPYC), summing to 4.8 min.", "r²SCAN DFPT permittivity and Born charges with their ground state (10 atoms, 98 k-points, further k-points of its own for the field's response): 14 s on 16 vCPUs (AMD EPYC).", "phono3py, harmonic phonons, after a fit of force constants to given forces (10 atoms, 1,215 q-points): 35 s on 16 vCPUs (Intel Xeon).", "phono3py, phonon Boltzmann transport by relaxation times with three-phonon scattering, after a fit of force constants to given forces (10 atoms, 1,215 q-points): 3.5 min on 16 vCPUs (Intel Xeon).", "Together these used 4.9 vCPU-hours."]}}